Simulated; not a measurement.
{"title": "Selective deposition: RuO₄ [ruthenium tetroxide] on a layer of the inhibitor MeSO₃H [methanesulfonic acid] on amorphous Si₃N₄ with 4.3 NH₂ and 4.3 NH per nm²", "layer": {"each_molecule_binds_by": "MeSO₃H + NH₂* → CH₃SO₃* + NH₃", "molecules_in_the_full_cell": 4, "molecules_per_nm2": 3.4, "note": "The layer is taken as given here, whether or not it would form and last at a process's temperature."}, "notation": "A star marks what is bound to the surface, and an inhibitor's group is written as its formula in square brackets.", "series": [{"series": "Selective deposition: RuO₄ [ruthenium tetroxide] on a layer of MeSO₃H [methanesulfonic acid] on each surface", "what_changes": "the surface"}, {"series": "Selective deposition: each precursor on a layer of MeSO₃H [methanesulfonic acid] on amorphous Si₃N₄ with 4.3 NH₂ and 4.3 NH per nm²", "what_changes": "the precursor"}, {"series": "Selective deposition: RuO₄ [ruthenium tetroxide] on a layer of each inhibitor on amorphous Si₃N₄ with 4.3 NH₂ and 4.3 NH per nm²", "what_changes": "the inhibitor"}], "method": {"slab": "The slab was cut from a glass that learned NEP potentials quenched from the melt, and that r²SCAN+rVV10 relaxed to zero stress. Its lower part is held, and the cut bonds there are capped with H. The learned PET-MAD-S 1.6 annealed both the glass and the slab's top, and r²SCAN+rVV10 then chose among several forms. Learned potentials proposed the layer's packing. For this record DFT relaxed all but the 39 held atoms of the slab's 125 (Si₃₁C₄H₃₂N₄₂S₄O₁₂), in a periodic cell of 10.73 by 10.87 Å at 87° (1.16 nm²) that is 27.5 Å high. Those atoms and that height are the full layer's.", "dft": "Plane-wave PAW DFT, with a cutoff of 540 eV (around which the plane waves fade out), the Γ point alone, Gaussian smearing of 0.01 eV and a dipole correction. Each gas is one molecule in a box, at the same cutoff. Structures were converged on r²SCAN+rVV10's own forces, to 0.05 eV/Å, or at worst 0.1, unless a doubt says otherwise, by our optimiser, in which a learned potential only chooses the next point. Each energy is then a single point with a search for lower electronic states, magnetic ones included. The values in HSE06-D3(BJ), optB88-vdW and rev-vdW-DF2 are such single points on r²SCAN+rVV10's structures, and not those methods' own minima or saddles.", "search": "The structures were proposed by the potential PET-MAD (PET-MAD-S 1.6, learned from r²SCAN without spin), with D3(BJ) added. For binding, the whole precursor was dropped on the layer from up to 32 starts, and the lowest were briefly annealed with the layer. A reaction's own start counts as bound too, unless the potential's way in to it has a hump that would hinder it. A lower start behind such a hump is noted, or listed as a reaction if it binds by over 1.8 eV. Each search's energies count from the lowest, in DFT, of a few forms of the layer alone, among them any lower one that it had itself made. These reactions were searched, unless a note says otherwise: the sort that is fastest on the clean face and up to two others, at the roomiest places that the layer leaves, and the likeliest of a few sorts of attack on the inhibitor. For each, the precursor was lowered into the layer from up to 32 starts, held with its bonds half made, and annealed. The lowest structures were climbed to saddles, or scanned along those bonds. Where the top was low, the precursor was also drawn back out by stages, to look for a higher point on its way in. DFT then converged the best path's top and its products, but didn't follow the path between them. A saddle has a negative curvature in DFT along the reacting bonds, and may have soft unstable motions besides. Where none was reached, the top is a structure that springs held, without the springs' energy, which can lie above or below the true saddle. Where the way in has a top too, the values are for the one whose free energy at 500 K is estimated to be higher, and each rate takes whichever is higher by its own method and temperature. A second learned potential also annealed some of the best structures, and its structure is used where DFT found that clearly lower. A lower pose or path, or another reaction altogether, may exist.", "states": "All of these are r²SCAN+rVV10's, unless a key names another method. An atom's number is its place in the cell, and a bonded neighbour is any atom within about 1.3 times the sum of the covalent radii, which at a saddle can be a mere contact. Energies count from the surface before the step, with any arriving gas far away. A slab's gap and edges are those of the whole thin slab at its k-points, surface states and underside included, so they aren't the material's own. The dipole is the whole cell's, and is positive where its positive end is on top. The room above a site is the mean distance to the inhibitors' nearest heavy atom from points 1.5, 3 and 4.5 Å above it, each counted up to 6 Å. Positions are those of the precursor and the atoms that hold it, with the vacuum along +z.", "rates": "Rates are by transition-state theory, from each named method's energies on r²SCAN+rVV10's structures, with a value for each temperature. The spread is the range of the methods' logarithms. rev-vdW-DF2 and optB88-vdW are close kin, so their agreement shows little. Gases are ideal, with their translation, rigid rotation, symmetry number and spin. Calculated vibrations are r²SCAN+rVV10's harmonic ones, of the whole molecule and of the surface's light atoms that it engages. A small imaginary one counts as real, and any under 50 cm⁻¹ is raised to that. Estimated vibrations come from a rule of ours, which turns a gas's rigid motions into soft vibrations and is fitted to calculated ones, so their prefactors are only typical ones. On 919 calculated states, most of them outside that fit, it misses the free energy's thermal part by 12% on average (about 13-fold in a rate at 280 °C), and by far more with bulky ligands, so it's shifted to match a like calculated state where there is one. Every site is taken to cover 0.2 nm², to match the calculated one, to ignore its neighbours and to trap each molecule that strikes it while it's empty. Desorption follows from that by detailed balance. “At once” marks a constant over kT/h, about 10¹³ s⁻¹, where this theory fails and no spread is given. A reaction's rate is how fast an unreacted site is converted for good, if that were its only reaction. A product can fall back until its by-product leaves, or until a further step uses it up, which is assumed to take a second. Only the time that a site spends unreacted is counted, so a rate can exceed that step's. The rate includes the wait for a molecule, so it can't exceed the collisions, and methods that all reach that limit may still differ on the barrier. Tunnelling, other conformers and a weakly bound molecule's free gliding are left out, so the spread isn't the whole error. These are single steps on an ideal face, and not rates of growth."}, "known_errors": ["This method's transition states missed our check against measurements: r²SCAN+rVV10 put 18 of 19, mostly of small molecules on silicon and metals, lower against the gas than experiments do, and was off by 0.38 eV on average (76% of their mean size, or 3.7 decades in a rate at 250 °C), and rev-vdW-DF2 by 0.30 eV (59%). A second check judged r²SCAN+rVV10's mean errors by pass marks that we fixed beforehand. Its measurements are mostly of small molecules, and its desorptions mostly of weakly bound ones, near 200 K. The 55 free-energy barriers to desorption from metals were 22% off, mostly too high, which passes, but is no better than guessing one value for all (rev-vdW-DF2 was 30% off, mostly too low, and misses). Without Au and Ag r²SCAN+rVV10's error is 32%, which would miss. The 31 on bare oxides and graphite were 18% off, which passes (rev-vdW-DF2 was 29% off, and misses). The 20 prefactors of desorption were 1.5 decades off, mostly too high, which only just passes, but is no better than guessing one value for all. The 16 free-energy barriers to a first reaction on metals were 26% off, mostly too low, which misses (rev-vdW-DF2 was 26% off, mostly too low, and misses). The 14 free-energy barriers to a layer's decomposition on metals were 51% off, mostly too high, which misses, and is no better than guessing one value for all (rev-vdW-DF2 was 50% off, and misses). The worst was four times too high, in a perfect layer that left its fragments no free site, and 3 more layers gave no value. The 10 chances that a precursor reacts at a collision were 4.2 decades off, too high in 8, which misses, and is no better than guessing one value for all (rev-vdW-DF2 was 4.0 decades off, too high in 8, and misses). About half of those references are our estimates from the dose that saturates a face, whereas the calculation is for its best site. The 12 chances that H₂ or CH₄ reacts at a collision with a metal were 1.6 decades off, too high in 12, which passes (rev-vdW-DF2 was 1.0 decades off, too high in 10, and passes). The 43 full layers' densities were 27% off, which misses. On metals the outcome was right for 42 of 43 molecules that react on heating, and 18 of 27 that leave whole, which misses. Another 5 of its slowest cases hadn't ended. No rate was checked for a precursor of Mo, Ru or Hf, on a native oxide, or for any precursor on a layer.", "The layer is one packing in a small periodic cell, on an ideal slab, and a missing molecule repeats in every cell. A real layer has a range of gaps, and boundaries and dirt, and can spread aside to make room. A co-reactant can also change it, as by hydrolysing a silane's remaining ligands. So these numbers don't say whether a real film grows. No barrier in a layer has been checked against a measurement.", "Forty cases on layers were searched again, from another seed and with twice the effort. In r²SCAN+rVV10, 76 bound states moved by 0.06 eV on average (5% of the binding), and three were lower by 0.2 to 0.9 eV. 126 reactions' tops moved by 0.15 eV (13% of their mean distance from the gas's level): 12 were lower by 0.2 to 1.3 eV, and 14 higher by 0.2 to 1.0. So the fastest rate at 250 °C moved over a hundredfold on 17 of 75 faces. Both searches share their potentials and their rules for sites, and can miss the same path.", "Outside the rates, energies are electronic ones, extrapolated to no smearing, with no zero-point, thermal or entropy terms and no spin–orbit coupling. They hold for this slab and coverage, and the slab's size wasn't varied for this case.", "These are calculated steps on ideal slabs, and no forecast of whether or where a film grows, even where the methods agree. A rule that we built on such steps called 22 of 50 published cases of selective deposition rightly (44%), where always saying “no selectivity” gets 25.", "The Si₃N₄ slab isn't in its lowest form. The values here count from the slab as it was prepared, unless they say otherwise."], "doubts": ["This is one patch of 1.2 nm² of one glass, whose sites differ from each other and from other patches'. Its top has tetrahedra that share an edge, which may be unusually reactive."], "on_the_full_layer": {"doubts": ["Some of these results are doubtful; see the notes after them."], "the_layer_alone": {"room_above_the_roomiest_site_Å": 2.6, "gap_eV": {"r²SCAN+rVV10": 4.03, "HSE06-D3(BJ)": 4.95}, "band_edges_from_the_vacuum_eV": {"r²SCAN+rVV10": {"highest_filled": -5.67, "lowest_empty": -1.65}, "HSE06-D3(BJ)": {"highest_filled": -6.32, "lowest_empty": -1.37}}, "dipole_e_Å": -0.26}, "binding": {"value": {"quantity": "adsorption energy of the whole precursor, which is negative where it binds", "eV": {"r²SCAN+rVV10": -0.63, "HSE06-D3(BJ)": -0.6, "optB88-vdW": -0.62, "rev-vdW-DF2": -0.43}, "agreement": "The slab's 4 methods with dispersion agree on the sign, and span 0.20 eV, or 32% of r²SCAN+rVV10's value."}, "held_by": "no bond or hydrogen bond, going by distances", "shortest_distances_Å": {"its Ru to an inhibitor's O": 2.82}, "height_of_its_Ru_above_the_undisturbed_layer's_highest_heavy_atom_Å": 0.4, "bader_charge_of_the_bound_molecule_e": -0.05}, "reactions": [{"sort": "a reaction in which the face's Si–N bond parts", "equation": "RuO₄ → RuO₄*, with new covalent bonds"}, {"sort": "an attack at a C–H bond of the inhibitor's, whose carbon is bonded to S", "equation": "[CH₂O₃S]H* + RuO₄ → [CH₂O₃S]ORuO₂(OH)*", "outcome": "DFT converged a saddle. On the way in between the inhibitors, the potential found no hump that lay above both its own top of the reaction and a level 1.1 eV under the gas.", "doubts": ["Some of these results are doubtful; see the notes after them."], "values": [{"quantity": "energy of the saddle, from the layer and the gas apart", "eV": {"r²SCAN+rVV10": 1.14, "HSE06-D3(BJ)": 1.07, "optB88-vdW": 1.1, "rev-vdW-DF2": 1.16}, "agreement": "The slab's 4 methods with dispersion agree on the sign, and span 0.09 eV, or 8% of r²SCAN+rVV10's value."}, {"quantity": "barrier, from the bound precursor to the saddle", "eV": {"r²SCAN+rVV10": 1.78, "HSE06-D3(BJ)": 1.67, "optB88-vdW": 1.71, "rev-vdW-DF2": 1.59}, "agreement": "The slab's 4 methods with dispersion span 0.19 eV, or 11% of r²SCAN+rVV10's value."}, {"quantity": "reaction energy with all the products on the surface, from the layer and the gas apart", "eV": {"r²SCAN+rVV10": -0.89, "HSE06-D3(BJ)": -1.67, "optB88-vdW": -0.74, "rev-vdW-DF2": -0.64}, "agreement": "The slab's 4 methods with dispersion agree on the sign, and span 1.03 eV, or 116% of r²SCAN+rVV10's value."}], "states": [{"state": "the reaction's top", "energy_eV": 1.14, "lengths_Å": {"H101–O127": 1.11, "C94–O128": 2.13, "C94–H101": 1.5}, "height_of_its_Ru_above_the_undisturbed_layer's_highest_heavy_atom_Å": 2.1, "bonded_neighbours_Å": {"C94": "H99 1.08, H100 1.08, S95 1.77", "H101": "O127 1.11", "O127": "H101 1.11, Ru126 1.78", "O128": "Ru126 1.73"}, "bader_charges_e": {"C94": -0.2, "H101": 0.45, "O127": -0.8, "O128": -0.6}, "gap_eV": {"r²SCAN+rVV10": 0.23, "HSE06-D3(BJ)": 1.27}, "dipole_e_Å": -0.32}, {"state": "the products on the surface", "energy_eV": -0.89, "lengths_Å": {"H101–O127": 0.98, "C94–O128": 1.4, "C94–H101": 2.57}, "height_of_its_Ru_above_the_undisturbed_layer's_highest_heavy_atom_Å": 1.8, "bonded_neighbours_Å": {"C94": "H99 1.09, H100 1.09, O128 1.40, S95 1.81", "H101": "O127 0.98", "O127": "H101 0.98, Ru126 1.87", "O128": "C94 1.40, Ru126 1.90"}, "bader_charges_e": {"C94": 0.46, "H101": 0.61, "O127": -0.97, "O128": -0.98}, "gap_eV": {"r²SCAN+rVV10": 0.83, "HSE06-D3(BJ)": 1.77}, "dipole_e_Å": -0.45}], "positions_Å": {"the reaction's top": "C94 2.17 4.24 16.13; S95 2.50 5.41 14.85; H99 2.34 3.23 15.79; H100 1.18 4.44 16.52; H101 3.47 4.69 16.74; Ru126 3.94 4.09 18.88; O127 4.37 4.92 17.36; O128 2.44 3.63 18.16; O129 4.92 2.75 19.16; O130 3.69 5.18 20.13"}, "notes_on_the_results": {"doubts": ["Its saddle wasn't followed down to the reactants and the products."]}}], "not_searched": ["The clean face's reaction N–H* + RuO₄ → N–RuO₃(OH)* wasn't searched here."], "rates": {"celsius": [150, 250, 350], "gas_pressure_Pa": 10, "log10_collisions_with_a_site_per_second": [4.3, 4.3, 4.2], "the_whole_molecule": {"vibrations": "estimated", "entropy_of_adsorption_J_per_mol_K_at_250_C_and_1_bar": -141, "desorption": {"log10_prefactor_per_second_at_250_C": 15.4, "arrhenius_activation_energy_eV_at_250_C": {"r²SCAN+rVV10": 0.52, "rev-vdW-DF2": 0.32, "optB88-vdW": 0.5, "HSE06-D3(BJ)": 0.49}, "log10_rate_constant_per_second": {"r²SCAN+rVV10": [9.2, 10.4, 11.2], "rev-vdW-DF2": [11.6, 12.4, 12.8], "optB88-vdW": [9.4, 10.6, 11.3], "HSE06-D3(BJ)": [9.5, 10.7, 11.4], "spread": [2.4, 2.0, 1.6]}}, "log10_share_of_sites_taken_if_it_did_not_react": {"r²SCAN+rVV10": [-4.9, -6.1, -7.0], "rev-vdW-DF2": [-7.3, -8.1, -8.6], "optB88-vdW": [-5.1, -6.3, -7.1], "HSE06-D3(BJ)": [-5.2, -6.4, -7.2], "spread": [2.4, 2.0, 1.6]}}, "reactions": [{"equation": "RuO₄ → RuO₄*, with new covalent bonds"}, {"equation": "[CH₂O₃S]H* + RuO₄ → [CH₂O₃S]ORuO₂(OH)*, where the inhibitor's group is in square brackets", "vibrations": "estimated", "over_its_transition_state_from_the_bound_molecule": {"log10_prefactor_per_second_at_250_C": 12.3, "arrhenius_activation_energy_eV_at_250_C": {"r²SCAN+rVV10": 1.77, "rev-vdW-DF2": 1.58, "optB88-vdW": 1.7, "HSE06-D3(BJ)": 1.66}, "log10_rate_constant_per_second": {"r²SCAN+rVV10": [-8.7, -4.7, -2.0], "rev-vdW-DF2": [-6.5, -2.9, -0.5], "optB88-vdW": [-8.0, -4.1, -1.5], "HSE06-D3(BJ)": [-7.5, -3.7, -1.1], "spread": [2.2, 1.8, 1.5]}}, "log10_reverse_rate_constant_per_second": {"r²SCAN+rVV10": [-10.2, -5.6, -2.4], "rev-vdW-DF2": [-7.4, -3.3, -0.5], "optB88-vdW": [-7.8, -3.7, -0.8], "HSE06-D3(BJ)": [-18.6, -12.4, -8.1], "spread": [11.2, 9.1, 7.6]}, "log10_chance_that_a_colliding_molecule_reacts_before_it_leaves": {"r²SCAN+rVV10": [-17.9, -15.1, -13.2], "rev-vdW-DF2": [-18.1, -15.3, -13.4], "optB88-vdW": [-17.4, -14.7, -12.9], "HSE06-D3(BJ)": [-17.0, -14.4, -12.5], "spread": [1.1, 0.9, 0.9]}, "log10_rate_per_site_per_second_if_it_were_the_only_reaction": {"r²SCAN+rVV10": [-13.6, -10.9, -9.0], "rev-vdW-DF2": [-13.8, -11.0, -9.2], "optB88-vdW": [-13.1, -10.4, -8.6], "HSE06-D3(BJ)": [-12.7, -10.1, -8.3], "spread": [1.1, 0.9, 0.9]}}]}, "notes_on_the_results": {"doubts": ["D3's coefficients for Ru switch near these structures, by a step of about 0.12 eV for each such atom, so HSE06-D3(BJ)'s values are less sure."]}}, "on_the_layer_with_one_molecule_missing": {"the_layer_alone": {"room_above_the_roomiest_site_Å": 3.8, "gap_eV": {"r²SCAN+rVV10": 4.15, "HSE06-D3(BJ)": 5.05}, "band_edges_from_the_vacuum_eV": {"r²SCAN+rVV10": {"highest_filled": -5.59, "lowest_empty": -1.44}, "HSE06-D3(BJ)": {"highest_filled": -6.24, "lowest_empty": -1.19}}, "dipole_e_Å": -0.19}, "binding": {"value": {"quantity": "adsorption energy of the whole precursor, which is negative where it binds", "eV": {"r²SCAN+rVV10": -0.72, "HSE06-D3(BJ)": -0.67, "optB88-vdW": -0.79, "rev-vdW-DF2": -0.58}, "agreement": "The slab's 4 methods with dispersion agree on the sign, and span 0.21 eV, or 29% of r²SCAN+rVV10's value."}, "held_by": "hydrogen bonding of its O to the face's H", "shortest_distances_Å": {"its O to the face's H": 2.24}, "height_of_its_Ru_above_the_undisturbed_layer's_highest_heavy_atom_Å": -0.7, "bader_charge_of_the_bound_molecule_e": -0.18}, "reactions": [{"sort": "a reaction in which the face's Si–N bond parts", "equation": "RuO₄ → RuO₄*, with new covalent bonds"}, {"sort": "an attack at a C–H bond of the inhibitor's, whose carbon is bonded to S", "equation": "[CH₂O₃S]H* + RuO₄ → [CH₂O₃S]ORuO₂(OH)*", "outcome": "DFT converged a saddle. On the way in between the inhibitors, the potential found no hump that lay above both its own top of the reaction and a level 1.1 eV under the gas.", "doubts": ["Some of these results are doubtful; see the notes after them."], "values": [{"quantity": "energy of the saddle, from the layer and the gas apart", "eV": {"r²SCAN+rVV10": 0.66, "HSE06-D3(BJ)": 0.57, "optB88-vdW": 0.61, "rev-vdW-DF2": 0.75}, "agreement": "The slab's 4 methods with dispersion agree on the sign, and span 0.18 eV, or 27% of r²SCAN+rVV10's value."}, {"quantity": "barrier, from the bound precursor to the saddle", "eV": {"r²SCAN+rVV10": 1.37, "HSE06-D3(BJ)": 1.24, "optB88-vdW": 1.4, "rev-vdW-DF2": 1.33}, "agreement": "The slab's 4 methods with dispersion span 0.16 eV, or 12% of r²SCAN+rVV10's value."}, {"quantity": "reaction energy with all the products on the surface, from the layer and the gas apart", "eV": {"r²SCAN+rVV10": -0.97, "HSE06-D3(BJ)": -1.78, "optB88-vdW": -0.84, "rev-vdW-DF2": -0.68}, "agreement": "The slab's 4 methods with dispersion agree on the sign, and span 1.10 eV, or 113% of r²SCAN+rVV10's value."}], "states": [{"state": "the reaction's top", "energy_eV": 0.66, "lengths_Å": {"H111–O122": 1.1, "C105–O123": 2.13, "C105–H111": 1.52}, "height_of_its_Ru_above_the_undisturbed_layer's_highest_heavy_atom_Å": -0.3, "bonded_neighbours_Å": {"C105": "H112 1.08, H110 1.09, S106 1.77", "H111": "O122 1.10", "O122": "H111 1.10, Ru121 1.79", "O123": "Ru121 1.73"}, "bader_charges_e": {"C105": -0.22, "H111": 0.47, "O122": -0.82, "O123": -0.59}, "gap_eV": {"r²SCAN+rVV10": 0.36, "HSE06-D3(BJ)": 1.24}, "dipole_e_Å": -0.39}, {"state": "the products on the surface", "energy_eV": -0.97, "lengths_Å": {"H111–O122": 0.98, "C105–O123": 1.38, "C105–H111": 2.69}, "height_of_its_Ru_above_the_undisturbed_layer's_highest_heavy_atom_Å": -0.1, "bonded_neighbours_Å": {"C105": "H112 1.09, H110 1.10, O123 1.38, S106 1.83", "H111": "O122 0.98", "O122": "H111 0.98, Ru121 1.87", "O123": "C105 1.38, Ru121 1.89"}, "bader_charges_e": {"C105": 0.48, "H111": 0.61, "O122": -0.98, "O123": -0.98}, "gap_eV": {"r²SCAN+rVV10": 0.8, "HSE06-D3(BJ)": 1.69}, "dipole_e_Å": -0.37}], "positions_Å": {"the reaction's top": "C105 1.12 -0.28 16.39; S106 0.19 1.18 16.01; H110 0.90 -0.57 17.41; H111 2.39 0.56 16.57; H112 0.85 -1.01 15.64; Ru121 4.38 -0.53 16.53; O122 3.39 0.96 16.75; O123 2.92 -1.40 16.21; O124 5.35 -0.32 15.16; O125 5.05 -0.94 18.01"}, "notes_on_the_results": {"doubts": ["Its saddle wasn't followed down to the reactants and the products."]}}], "not_searched": ["The clean face's reaction N–H* + RuO₄ → N–RuO₃(OH)* wasn't searched here."], "rates": {"celsius": [150, 250, 350], "gas_pressure_Pa": 10, "log10_collisions_with_a_site_per_second": [4.3, 4.3, 4.2], "the_whole_molecule": {"vibrations": "estimated", "entropy_of_adsorption_J_per_mol_K_at_250_C_and_1_bar": -141, "desorption": {"log10_prefactor_per_second_at_250_C": 15.4, "arrhenius_activation_energy_eV_at_250_C": {"r²SCAN+rVV10": 0.6, "rev-vdW-DF2": 0.46, "optB88-vdW": 0.68, "HSE06-D3(BJ)": 0.55}, "log10_rate_constant_per_second": {"r²SCAN+rVV10": [8.2, 9.6, 10.5], "rev-vdW-DF2": [9.9, 10.9, 11.6], "optB88-vdW": [7.3, 8.9, 9.9], "HSE06-D3(BJ)": [8.8, 10.1, 10.9], "spread": [2.6, 2.0, 1.7]}}, "log10_share_of_sites_taken_if_it_did_not_react": {"r²SCAN+rVV10": [-3.9, -5.3, -6.3], "rev-vdW-DF2": [-5.6, -6.7, -7.4], "optB88-vdW": [-3.0, -4.6, -5.7], "HSE06-D3(BJ)": [-4.5, -5.8, -6.7], "spread": [2.6, 2.1, 1.7]}}, "reactions": [{"equation": "RuO₄ → RuO₄*, with new covalent bonds"}, {"equation": "[CH₂O₃S]H* + RuO₄ → [CH₂O₃S]ORuO₂(OH)*, where the inhibitor's group is in square brackets", "vibrations": "calculated and estimated", "over_its_transition_state_from_the_bound_molecule": {"log10_prefactor_per_second_at_250_C": 11.5, "arrhenius_activation_energy_eV_at_250_C": {"r²SCAN+rVV10": 1.26, "rev-vdW-DF2": 1.22, "optB88-vdW": 1.29, "HSE06-D3(BJ)": 1.13}, "log10_rate_constant_per_second": {"r²SCAN+rVV10": [-3.5, -0.6, 1.3], "rev-vdW-DF2": [-3.0, -0.2, 1.7], "optB88-vdW": [-3.9, -0.9, 1.1], "HSE06-D3(BJ)": [-1.9, 0.7, 2.4], "spread": [2.0, 1.6, 1.3]}}, "log10_reverse_rate_constant_per_second": {"r²SCAN+rVV10": [-6.0, -2.4, 0.1], "rev-vdW-DF2": [-3.8, -0.6, 1.6], "optB88-vdW": [-4.1, -0.8, 1.5], "HSE06-D3(BJ)": [-14.7, -9.4, -5.7], "spread": [10.9, 8.8, 7.3]}, "log10_chance_that_a_colliding_molecule_reacts_before_it_leaves": {"r²SCAN+rVV10": [-11.7, -10.2, -9.6], "rev-vdW-DF2": [-12.8, -11.3, -11.6], "optB88-vdW": [-11.2, -9.9, -10.3], "HSE06-D3(BJ)": [-10.7, -9.4, -8.5], "spread": [2.1, 1.9, 3.1]}, "log10_rate_per_site_per_second_if_it_were_the_only_reaction": {"r²SCAN+rVV10": [-7.4, -6.0, -5.4], "rev-vdW-DF2": [-8.5, -7.0, -7.4], "optB88-vdW": [-6.9, -5.6, -6.1], "HSE06-D3(BJ)": [-6.4, -5.1, -4.3], "spread": [2.1, 1.9, 3.1]}}]}}, "run_times": ["annealing of the layer with the learned potential PET-MAD and D3(BJ), 2 runs (120 to 125 atoms): 268 to 301 s each on 16 vCPUs (AMD EPYC).", "search for the precursor's poses on the layer with the learned potential PET-MAD and D3(BJ), 2 runs (125 to 130 atoms): 510 to 615 s each on 16 vCPUs (AMD EPYC).", "search for the precursor's reaction in the layer with the learned potential PET-MAD and D3(BJ), 4 runs (125 to 130 atoms): 1,538 to 1,922 s each on 16 vCPUs (AMD EPYC).", "r²SCAN+rVV10 relaxation of a molecule in the DFT code, with the learned potential PET-MAD choosing the steps (5 atoms): 27 s on 8 vCPUs (AMD EPYC).", "r²SCAN+rVV10 single point of a molecule in the DFT code, with a search for lower electronic states (5 atoms): 35 s on 8 vCPUs (AMD EPYC).", "r²SCAN+rVV10 relaxation, with the learned potential PET-MAD choosing the steps, 14 runs (120 to 130 atoms): 14 to 143 s each on 16 vCPUs (AMD EPYC, Intel Xeon).", "anneals by molecular dynamics, and relaxations with a learned potential, and not DFT, 6 runs (125 to 130 atoms): 117 to 159 s each on one shared H100.", "r²SCAN+rVV10 single point, with a search for lower electronic states, 10 runs (120 to 130 atoms): 44 to 356 s each on 16 vCPUs (AMD EPYC, Intel Xeon).", "r²SCAN+rVV10 held relaxation, with the learned potential PET-MAD choosing the steps, 2 runs (125 to 130 atoms): 250 to 272 s each on 16 vCPUs (Intel Xeon).", "r²SCAN+rVV10 search for a saddle in the DFT code, with the learned potential PET-MAD choosing the steps, 3 runs (125 to 130 atoms): 120 to 287 s each on 16 vCPUs (AMD EPYC, Intel Xeon).", "rev-vdW-DF2 single point, with a search for lower electronic states, 2 runs (120 to 125 atoms): 27 to 60 s each on 16 vCPUs (AMD EPYC).", "optB88-vdW single point, with a search for lower electronic states, 2 runs (120 to 125 atoms): 34 to 48 s each on 16 vCPUs (AMD EPYC).", "HSE06-D3(BJ) single point, with a search for lower electronic states, 2 runs (120 to 125 atoms): 14 to 15 s each on one H100.", "rev-vdW-DF2 single point of a molecule in the DFT code, with a search for lower electronic states (5 atoms): 14 s on 8 vCPUs (AMD EPYC).", "optB88-vdW single point of a molecule in the DFT code, with a search for lower electronic states (5 atoms): 13 s on 8 vCPUs (AMD EPYC).", "HSE06-D3(BJ) single point of a molecule in the DFT code, with a search for lower electronic states (5 atoms): 16 s on 8 vCPUs (AMD EPYC).", "rev-vdW-DF2 single points on 4 structures in the DFT code, with a search for lower electronic states, 2 runs (125 to 130 atoms): 220 to 237 s each on 16 vCPUs (AMD EPYC).", "optB88-vdW single points on 4 structures in the DFT code, with a search for lower electronic states, 2 runs (125 to 130 atoms): 186 to 302 s each on 16 vCPUs (AMD EPYC).", "HSE06-D3(BJ) single points on 4 structures in the DFT code, with a search for lower electronic states, 2 runs (125 to 130 atoms): 92 to 95 s each on one H100.", "r²SCAN+rVV10 force constants by finite differences in the DFT code, 2 runs (120 to 125 atoms): 180 to 511 s each on 16 vCPUs (AMD EPYC).", "r²SCAN+rVV10 force constants by finite differences in the DFT code (5 atoms): 96 s on 8 vCPUs (AMD EPYC)."]}